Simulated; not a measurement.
{"formula": "SbXe2F9", "space_group": "Cc", "property": "band gap", "method": {"name": "HSE06, without phonons or spin–orbit coupling, but for the values that name the coupling", "program": "dft", "known_error": ""}, "notes": ["The change that spin–orbit coupling makes to the gap is from HSE06 made self-consistent with it.", "Coordinates of k are in the reciprocal axes of the conventional cell."], "values": {"band_gap_eV": 3.94, "gap_type": "direct", "valence_top_at": "Γ", "conduction_bottom_at": "Γ", "least_direct_gap_eV": 3.94, "band_gap_with_spin_orbit_eV": 3.72, "gap_type_with_spin_orbit": "indirect", "least_direct_gap_with_spin_orbit_eV": 3.77}, "structure": {"cell": {"a": 14.197, "b": 8.089, "c": 9.732, "beta": 130.21}, "sites": [["Sb", "4a", 0, 0.1249, 0], ["Xe", "4a", 0.1724, 0.4174, 0.5299], ["Xe", "4a", 0.3054, 0.0954, 0.9556], ["F", "4a", 0.0349, 0.1041, 0.5516], ["F", "4a", 0.0674, 0.1642, 0.2399], ["F", "4a", 0.0891, 0.461, 0.8068], ["F", "4a", 0.1602, 0.158, 0.0769], ["F", "4a", 0.2825, 0.2935, 0.7877], ["F", "4a", 0.3354, 0.0796, 0.6153], ["F", "4a", 0.3404, 0.3989, 0.4255], ["F", "4a", 0.4355, 0.4099, 0.2613], ["F", "4a", 0.4691, 0.1453, 0.4492]], "relaxed_in": "r²SCAN+rVV10", "starting_structure": "a calculated one from the Materials Project"}, "ground_state": {"method": "r²SCAN+rVV10", "program": "dft", "energy_above_hull_meV_per_atom": 0, "band_gap_eV": 2.7, "band_gap_with_spin_orbit_eV": 2.52, "magnetic_order": "none"}, "notes_on_the_results": {"notes": ["The valence bands are as high at a point near k = (0, 0.67, 0), to within 0.01 eV."]}, "run_times": {"this_property": ["HSE06 single point with band energies, 2 runs (24 atoms): 33 s (2×2×2 k-mesh, bands at 3 k-points) and 77 s (3×3×3 k-mesh, bands at 6 k-points) on 16 vCPUs (Intel Xeon).", "HSE06+SOC single point with band energies (24 atoms, 2×2×2 k-mesh, bands at 3 k-points): 3.7 min on 32 vCPUs (Intel Xeon).", "Together these used 2.5 vCPU-hours."]}}